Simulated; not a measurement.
{"formula": "ScNbRh2Bi2", "space_group": "Pmn2_1", "property": "effective masses", "method": {"name": "r²SCAN without spin–orbit coupling or phonons, as the bare bands' conductivity masses, averaged over each edge's carriers at 300 K", "program": "The DFT code and BoltzTraP2 26.3.1", "known_error": "We have no test on the edges of a gap that may lie between d levels, whose masses depend strongly on the functional."}, "notes": ["A carrier's mass is the harmonic mean over directions.", "The distance to the next band is the least at one k-point, among the states within 0.1 eV of the edge.", "Spin–orbit coupling on its heavy atoms can change the masses markedly.", "Values are capped at 50 mₑ. A heavier mass is only rough, and the interpolation's noise can make it far too light.", "Coordinates of k are in the reciprocal axes of the conventional cell."], "caution": "The crystal's structure or ground state is in some doubt; see the notes after the results.", "values": {"electron_mass_mₑ": 0.83, "electron_masses_by_direction_mₑ": {"along c": 0.47, "along a": 1.1, "along b": 1.8}, "electron_density_of_states_mass_mₑ": 1.4, "effective_density_of_conduction_states_at_300_K_per_cm3": 4.1e+19, "conduction_bottom_at": "near k = (0.44, 0, 0)", "distance_to_the_next_conduction_band_eV": 0.0, "hole_mass_mₑ": 0.67, "hole_masses_by_direction_mₑ": {"along a": 0.33, "along c": 0.7, "along b": "over 50"}, "hole_density_of_states_mass_mₑ": 1.3, "effective_density_of_valence_states_at_300_K_per_cm3": 3.8e+19, "valence_top_at": "Γ", "distance_to_the_next_valence_band_eV": 0.18}, "structure": {"cell": {"a": 4.485, "b": 8.958, "c": 6.336}, "sites": [["Sc", "2a", 0, 0.1241, 0], ["Nb", "2a", 0, 0.6238, 0.0224], ["Rh", "2a", 0, 0.3874, 0.28], ["Rh", "2a", 0, 0.8593, 0.2446], ["Bi", "2a", 0, 0.12, 0.4971], ["Bi", "2a", 0, 0.6309, 0.5289]], "relaxed_in": "r²SCAN", "starting_structure": "a calculated one from the Open Quantum Materials Database"}, "ground_state": {"method": "r²SCAN", "program": "dft", "energy_above_hull_meV_per_atom": 0, "magnetic_order": "none"}, "notes_on_the_results": {"notes": ["Holes, whose edge lies at Γ: 0.33 mₑ along a, 0.70 along c and 56 along b, with a harmonic mean of 0.67. Their density-of-states mass, with all bands and valleys, is 1.31 mₑ. At the edge's own wavevector, the next band lies 0.26 eV lower. Among the states within 0.1 eV of the edge, that vertical distance falls to about 0.18 eV.", "The remaining notes are on the crystal's structure and ground state.", "Spin–orbit coupling narrows the gap in r²SCAN little, if at all. In our tests on such compounds of Pb, Bi or Po, that gap was typically 20 to 30% narrower than HSE06's, which may itself be too wide."]}, "run_times": {"this_property": ["r²SCAN single point with band energies, 2 runs (12 atoms, 96 k-points): 23 s (bands at 1 k-point) and 43 s (bands at 48 k-points) on 4 vCPUs (AMD EPYC).", "r²SCAN single point with band energies, 5 runs (12 atoms, 96 k-points): from 28 s (bands at 249 k-points) to 35 s (bands at 320 k-points) on 16 vCPUs (AMD EPYC), summing to 2.6 min.", "BoltzTraP2, band interpolation and Boltzmann transport (12 atoms, 7 bands, 710 irreducible k-points): 17 s on 4 vCPUs (Intel Xeon).", "Together these used 48 vCPU-minutes."]}}